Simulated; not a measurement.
{"material": "amorphous SiO₂/largely crystalline HfO₂ with an oxide layer of 75% Al and 25% B", "family": "dipole layers between amorphous silica and largely crystalline hafnia", "design": {"dopant": "Al", "codopant": "B", "share": 25}, "added_cations_1e14_per_cm2": {"Al": 5.44, "B": 1.81}, "method": "Learned potentials made this structure. NEP89 quenched the two films, and PET-MAD relaxed them, and then, with every mass set to 25 u, melted the middle of the stack at 5000 K, held it at 3200 K for 4.5 ps, cooled it to 1400 K in 9 ps and then to 100 K, and relaxed it. r²SCAN at 500 eV (PAW, Γ point, dipole correction) then relaxed it for up to 12 steps, towards 0.12 eV/Å. Atoms tagged 0 stayed where the potentials put them, and those tagged 2 moved as one body. The undoped stacks' and crystalline oxides' values were calculated beforehand in the DFT code, with the same PAW files. A threshold shift is the vacuum step of a blank, which is the same stack with a layer of HfO₂, less this stack's.", "check_against_measurements": "This method missed its check: for six elements, differences between mean shifts were 0.32 V off, where 0.25 was allowed and predicting no change gives 0.44. That supports a large change's direction, and not its size. The other quantities are unchecked. Measured with Al alone, in other stacks: +40 mV for each 10¹⁴/cm² (Suarez-Segovia et al., IEEE Electron Device Letters), and +0.12 V for 0.56 nm of its oxide (Zheng et al., IEEE Transactions on Electron Devices, 2022). No measured shift was compared for B.", "limits": "There is no silicon channel, gate metal or fixed charge, and the layer was put at the interface by hand. The potentials have no explicit long-range electrostatics. PET-MAD's energies favour large dipoles more than r²SCAN's do, so it probably exaggerates differences between layers. The slab's free faces can set its gap. The melt's height is fixed by an assumed volume for each oxide, which the added thickness mostly repeats.", "note": "This is one small glass. Its step scatters from glass to glass by 0.6 to 1.2 V, depending on the layer, so only the mean of many is a prediction. A state's shares are as the DFT code divides it among the atoms, and another division would give other shares.", "zero_of_the_shifts": "The blank only adds HfO₂ to HfO₂, which should shift nothing, yet its vacuum step lies 0.26 ± 0.05 V from that of the stack with no layer, for an unknown cause. So the zero of these shifts is unsure by about that much, and those from the blank were mostly more negative than the measured ones.", "threshold_shift_of_all_cells_V": {"mean": 0.13, "standard_error": 0.077, "cells": 128, "mean_from_the_stack_with_no_layer": 0.394}, "r2SCAN": {"vacuum_step_hafnia_less_silica_eV": -2.147, "slab_gap_eV": 3.921, "highest_filled_state_shares": {"O": 0.95, "Si": 0.01, "Hf": 0.02, "B": 0.0, "Al": 0.03}, "lowest_empty_state_shares": {"O": 0.41, "Si": 0.0, "Hf": 0.59, "B": 0.0, "Al": 0.0}, "threshold_shift_V": 0.452, "largest_force_left_eV_per_angstrom": 0.043, "dopants": {"Al": {"effective_coordination_number": 4.31, "oxygen_bond_angstrom": 1.806, "share_of_its_oxygens_on_Si": 0.18, "share_of_its_oxygens_on_Hf": 0.73}, "B": {"effective_coordination_number": 2.98, "oxygen_bond_angstrom": 1.373, "share_of_its_oxygens_on_Si": 0.17, "share_of_its_oxygens_on_Hf": 0.67}}, "Si_O_Si_bridges": 45, "oxygens_on_one_Si": 7, "O_O_bonds": 0}, "structure_from_the_learned_potentials": {"cell_angstrom": [10.5, 10.5, 28.0], "elements": "O O O O O Si Si O O O O O O O Si O O Si O O O Si Si Si Si O O Si O O O Si O Si O O O O O O O Si O O O Si O Si O O Si Si O O Si O Si O O Si Si O O O Si O Si O O Si O Si O O O O Hf Hf O Hf Hf O O O O O O O O Hf O O Hf Hf O Hf O Hf Hf O O O Hf O Hf Hf O Hf O Hf O O O O Hf O Hf Hf O Hf O Hf O Hf O O O O O O O O O O O O O O O Hf Hf Hf O O O B O Al O O O O Al Al Al Al O Al O O O O O B", "tags": "00010000110000011110000101110100111110010010011010111110110100111001111021121221221111122221212221111121122211212212122211121112221211222121211211111111111111111111", "positions_angstrom": [[8.595, 2.858, 5.031], [7.49, 2.323, 7.342], [4.572, 2.184, 7.626], [4.984, 6.565, 11.476], [8.938, 7.068, 8.283], [7.246, 3.088, 5.932], [4.482, 1.883, 6.037], [7.182, 4.684, 6.215], [7.733, 3.215, 11.548], [4.495, 0.167, 9.389], [0.291, 10.341, 7.696], [3.583, 8.041, 5.579], [9.866, 8.601, 5.99], [5.073, 6.066, 6.144], [10.054, 2.414, 5.634], [10.132, 4.726, 11.398], [2.168, 6.027, 11.782], [4.6, 1.766, 9.239], [3.454, 2.14, 10.414], [5.875, 2.416, 5.352], [7.478, 7.368, 6.181], [3.532, 6.531, 6.183], [8.811, 2.454, 8.264], [5.554, 7.979, 10.908], [6.568, 6.095, 6.718], [8.9, 3.703, 9.256], [2.092, 9.348, 10.107], [3.658, 1.732, 12.033], [2.935, 6.519, 7.704], [3.473, 5.022, 9.807], [10.207, 0.818, 5.296], [3.209, 9.513, 6.167], [4.109, 4.536, 12.574], [0.726, 8.997, 10.907], [1.01, 9.454, 12.438], [3.33, 0.151, 12.452], [8.935, 1.132, 9.141], [2.65, 5.409, 5.37], [6.499, 6.269, 8.339], [6.056, 2.231, 9.793], [4.184, 0.282, 5.792], [2.167, 3.931, 5.911], [0.992, 5.58, 9.413], [8.343, 9.506, 7.808], [10.048, 2.59, 7.244], [7.68, 6.758, 9.336], [5.247, 2.086, 12.221], [9.527, 10.202, 8.706], [7.974, 5.697, 10.496], [0.786, 3.398, 5.207], [3.791, 5.478, 11.347], [2.304, 9.79, 13.394], [9.984, 9.649, 10.132], [4.402, 8.212, 9.803], [0.643, 5.922, 10.961], [2.064, 4.099, 7.545], [3.49, 9.416, 9.308], [2.856, 8.214, 13.795], [1.741, 9.798, 5.572], [8.68, 4.27, 10.753], [8.673, 8.107, 7.014], [3.147, 9.31, 7.769], [0.235, 7.461, 10.876], [5.664, 9.072, 12.087], [6.82, 10.009, 12.776], [3.262, 2.797, 5.506], [2.335, 5.307, 8.616], [7.011, 7.975, 10.174], [7.297, 0.598, 11.638], [6.611, 2.042, 11.326], [7.917, 9.119, 13.492], [0.245, 10.005, 6.106], [3.874, 2.738, 22.902], [2.248, 0.701, 17.707], [5.09, 2.888, 19.258], [1.432, 2.738, 22.963], [9.048, 0.952, 18.867], [2.582, 4.487, 22.537], [9.082, 7.987, 20.948], [0.88, 9.786, 16.47], [10.493, 6.236, 21.438], [9.122, 9.742, 22.898], [10.308, 6.372, 19.3], [1.79, 3.622, 15.846], [7.634, 9.948, 19.025], [4.628, 9.729, 19.173], [7.314, 2.069, 15.445], [9.122, 2.742, 22.901], [6.68, 2.739, 22.955], [2.58, 0.987, 22.536], [6.361, 0.99, 21.137], [10.057, 3.095, 15.726], [7.828, 4.489, 22.53], [1.091, 2.486, 17.601], [1.432, 9.736, 22.961], [10.495, 2.739, 21.432], [9.084, 0.995, 20.945], [3.426, 3.857, 14.364], [3.854, 1.235, 18.799], [5.405, 7.875, 17.595], [9.932, 9.346, 15.361], [0.143, 4.403, 17.873], [2.581, 7.986, 22.538], [10.256, 0.866, 17.237], [9.05, 8.033, 18.787], [5.243, 6.24, 21.428], [6.357, 4.49, 21.138], [7.828, 7.988, 22.53], [4.939, 6.184, 19.461], [6.014, 3.082, 17.107], [3.834, 0.99, 20.951], [7.807, 8.258, 17.12], [6.681, 6.24, 22.954], [3.874, 9.742, 22.908], [3.858, 7.659, 18.778], [3.832, 7.993, 20.951], [1.014, 6.233, 17.561], [7.831, 0.99, 22.528], [1.11, 0.988, 21.147], [10.496, 9.737, 21.432], [7.558, 4.423, 16.502], [8.869, 4.444, 18.813], [2.761, 3.096, 18.564], [5.244, 2.739, 21.429], [7.241, 10.244, 15.906], [0.21, 5.453, 15.632], [10.383, 2.494, 19.328], [1.108, 4.49, 21.151], [1.434, 6.237, 22.969], [3.877, 6.24, 22.905], [10.166, 9.728, 19.361], [6.682, 9.74, 22.956], [2.656, 5.911, 18.619], [0.157, 8.031, 17.473], [9.079, 4.495, 20.946], [3.83, 4.493, 20.948], [9.122, 6.238, 22.91], [7.865, 2.676, 18.457], [1.109, 7.983, 21.149], [6.268, 9.684, 17.667], [5.243, 9.74, 21.432], [6.714, 6.399, 16.63], [2.72, 2.484, 13.114], [6.359, 7.99, 21.139], [7.879, 6.139, 18.528], [6.908, 0.804, 15.07], [1.963, 10.35, 14.86], [3.629, 7.277, 15.3], [5.288, 6.839, 15.319], [5.151, 4.806, 17.502], [2.759, 5.852, 14.622], [8.198, 6.934, 15.165], [9.419, 5.973, 14.332], [1.814, 6.761, 13.437], [8.312, 8.764, 15.188], [8.388, 3.466, 15.204], [2.7, 7.802, 16.78], [3.99, 4.546, 18.981], [0.136, 6.689, 13.343], [6.213, 0.497, 13.96], [8.655, 4.5, 13.893], [5.349, 1.048, 17.422], [4.789, 3.127, 15.488], [0.484, 4.092, 15.658]]}, "structure_after_r2SCAN": {"cell_angstrom": [10.5, 10.5, 28.0], "elements": "O O O O O Si Si O O O O O O O Si O O Si O O O Si Si Si Si O O Si O O O Si O Si O O O O O O O Si O O O Si O Si O O Si Si O O Si O Si O O Si Si O O O Si O Si O O Si O Si O O O O Hf Hf O Hf Hf O O O O O O O O Hf O O Hf Hf O Hf O Hf Hf O O O Hf O Hf Hf O Hf O Hf O O O O Hf O Hf Hf O Hf O Hf O Hf O O O O O O O O O O O O O O O Hf Hf Hf O O O B O Al O O O O Al Al Al Al O Al O O O O O B", "tags": "00010000110000011110000101110100111110010010011010111110110100111001111021121221221111122221212221111121122211212212122211121112221211222121211211111111111111111111", "positions_angstrom": [[8.595, 2.858, 5.031], [7.49, 2.323, 7.342], [4.572, 2.184, 7.626], [5.156, 6.514, 11.354], [8.938, 7.068, 8.283], [7.246, 3.088, 5.932], [4.482, 1.883, 6.037], [7.182, 4.684, 6.215], [7.795, 3.199, 11.501], [4.605, 0.163, 9.342], [0.291, 10.341, 7.696], [3.583, 8.041, 5.579], [9.866, 8.601, 5.99], [5.073, 6.066, 6.144], [10.054, 2.414, 5.634], [10.173, 4.698, 11.334], [2.404, 6.042, 11.665], [4.671, 1.766, 9.2], [3.535, 2.152, 10.36], [5.875, 2.416, 5.352], [7.478, 7.368, 6.181], [3.532, 6.531, 6.183], [8.811, 2.454, 8.264], [5.598, 7.989, 10.861], [6.568, 6.095, 6.718], [8.87, 3.742, 9.205], [2.105, 9.585, 10.055], [3.762, 1.734, 11.95], [2.935, 6.519, 7.704], [3.592, 4.973, 9.679], [10.207, 0.818, 5.296], [3.209, 9.513, 6.167], [4.303, 4.483, 12.396], [0.791, 9.069, 10.836], [1.099, 9.46, 12.394], [3.452, 0.148, 12.305], [8.944, 1.139, 9.145], [2.65, 5.409, 5.37], [6.499, 6.269, 8.339], [6.124, 2.239, 9.746], [4.184, 0.282, 5.792], [2.167, 3.931, 5.911], [1.061, 5.525, 9.511], [8.343, 9.506, 7.808], [10.048, 2.59, 7.244], [7.689, 6.761, 9.322], [5.347, 2.054, 12.188], [9.527, 10.202, 8.706], [8.007, 5.732, 10.509], [0.786, 3.398, 5.207], [3.949, 5.45, 11.184], [2.447, 9.802, 13.251], [9.976, 9.674, 10.148], [4.332, 8.251, 9.896], [0.707, 5.965, 11.072], [2.064, 4.099, 7.545], [3.517, 9.481, 9.293], [3.026, 8.23, 13.62], [1.741, 9.798, 5.572], [8.719, 4.289, 10.714], [8.673, 8.107, 7.014], [3.147, 9.31, 7.769], [0.44, 7.518, 10.712], [5.747, 9.028, 12.088], [6.939, 9.972, 12.676], [3.262, 2.797, 5.506], [2.335, 5.307, 8.616], [7.03, 8.028, 10.095], [7.366, 0.577, 11.55], [6.691, 2.029, 11.26], [8.118, 9.127, 13.317], [0.245, 10.005, 6.106], [4.109, 2.692, 22.558], [2.481, 0.653, 17.463], [5.34, 2.871, 18.904], [1.667, 2.692, 22.619], [9.295, 0.907, 18.527], [2.816, 4.441, 22.193], [9.317, 7.941, 20.604], [1.164, 9.72, 16.288], [10.728, 6.19, 21.094], [9.357, 9.696, 22.554], [10.55, 6.269, 18.966], [2.039, 3.666, 15.622], [7.906, 9.874, 18.749], [4.894, 9.692, 18.855], [7.543, 2.085, 15.192], [9.357, 2.696, 22.557], [6.915, 2.693, 22.611], [2.815, 0.941, 22.192], [6.596, 0.944, 20.793], [10.342, 3.038, 15.303], [8.062, 4.443, 22.186], [1.342, 2.437, 17.286], [1.667, 9.69, 22.617], [10.73, 2.693, 21.088], [9.319, 0.949, 20.601], [3.678, 3.859, 14.182], [4.109, 1.191, 18.469], [5.743, 7.82, 17.359], [10.279, 9.242, 15.096], [0.312, 4.334, 17.494], [2.816, 7.94, 22.194], [10.502, 0.848, 16.906], [9.317, 7.969, 18.463], [5.478, 6.194, 21.084], [6.592, 4.444, 20.794], [8.063, 7.942, 22.186], [5.157, 6.125, 19.13], [6.286, 3.035, 16.84], [4.069, 0.944, 20.607], [8.095, 8.234, 16.797], [6.916, 6.194, 22.61], [4.109, 9.696, 22.564], [4.125, 7.643, 18.442], [4.067, 7.947, 20.607], [1.248, 6.109, 17.23], [8.066, 0.944, 22.184], [1.344, 0.942, 20.803], [10.731, 9.691, 21.088], [7.931, 4.379, 16.333], [9.055, 4.411, 18.449], [3.024, 3.06, 18.222], [5.478, 2.693, 21.085], [7.654, 10.302, 15.739], [0.432, 5.417, 15.252], [10.636, 2.45, 18.99], [1.342, 4.444, 20.807], [1.669, 6.191, 22.625], [4.112, 6.194, 22.561], [10.463, 9.68, 18.99], [6.917, 9.694, 22.612], [2.931, 5.858, 18.201], [0.436, 7.906, 17.169], [9.314, 4.449, 20.602], [4.065, 4.447, 20.604], [9.357, 6.192, 22.566], [8.093, 2.592, 18.194], [1.344, 7.937, 20.805], [6.554, 9.649, 17.384], [5.478, 9.694, 21.088], [6.983, 6.372, 16.327], [2.834, 2.479, 13.047], [6.594, 7.944, 20.795], [8.11, 6.154, 18.25], [7.166, 0.79, 14.907], [2.228, 10.379, 14.73], [3.916, 7.356, 15.068], [5.578, 6.919, 15.038], [5.485, 4.812, 17.164], [3.018, 5.896, 14.508], [8.498, 6.914, 14.872], [9.618, 5.907, 13.999], [2.082, 6.736, 13.276], [8.628, 8.743, 14.96], [8.647, 3.431, 14.941], [3.055, 7.958, 16.548], [4.253, 4.525, 18.629], [0.407, 6.456, 12.912], [6.346, 0.408, 13.912], [8.74, 4.499, 13.649], [5.615, 0.996, 17.119], [5.023, 3.063, 15.273], [0.73, 4.057, 15.321]]}, "run_times": ["melt and quench of 2 cells with the learned potential PET-MAD, 64 runs (164 atoms): 2,180 to 7,327 s each on 4 vCPUs (AMD EPYC, Intel Xeon).", "r²SCAN relaxation, 128 runs (164 atoms): 112 to 1,046 s each on 16 vCPUs (AMD EPYC, Intel Xeon).", "HSE06 single point, 4 runs (164 atoms): 366 to 703 s each on 16 vCPUs (AMD EPYC)."]}